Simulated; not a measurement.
{"formula": "HgCd2S3", "space_group": "Cmc2_1", "property": "refractive index and optical absorption", "method": {"name": "r²SCAN+rVV10 by independent particles, moved to HSE06's gap, without excitons, local fields, phonons or spin–orbit coupling", "program": "dft", "known_error": "In our tests on 54 crystals with direct gaps over 1.2 eV, it missed the refractive index measured below the gap by 3% on average, while Abbe numbers were about a quarter too high, and absorption near the edge was often only half the measured."}, "notes": ["The onsets share the error of HSE06's gap. In our tests on 150 semiconductors to which it gave 1 to 4 eV, HSE06 missed the measured gap by 0.3 eV on average, and was up to about 1 eV too narrow in ionic ones.", "The remaining notes are on the crystal's structure and ground state.", "Without spin–orbit coupling, a narrow gap in r²SCAN+rVV10 of a compound of Sb, Te, Hg or Tl can be too wide as well as too narrow."], "values": {"refractive_index_at_long_wavelengths": 2.44, "electronic_permittivity": 5.96, "refractive_index_at_589_nm": 2.64, "refractive_index_at_589_nm_by_polarisation": {"along a": 2.62, "along b": 2.63, "along c": 2.67}, "birefringence_at_long_wavelengths": 0.01, "birefringence_at_589_nm": 0.046, "abbe_number": null, "onset_of_direct_absorption_at_1_per_μm_eV": 1.64, "onset_above_band_gap_eV": 0.03, "onset_of_direct_absorption_at_10_per_μm_eV": 2.92, "direct_absorption_at_589_nm_per_μm": 5.8, "efficiency_of_an_ideal_solar_cell_0.5_μm_thick_by_direct_absorption_percent": 28.9}, "structure": {"cell": {"a": 12.447, "b": 7.189, "c": 6.767}, "sites": [["Hg", "4a", 0, 0.1678, 0], ["Cd", "8b", 0.1669, 0.3331, 0.4997], ["S", "4a", 0, 0.1683, 0.6216], ["S", "8b", 0.1679, 0.3351, 0.125]], "relaxed_in": "r²SCAN+rVV10", "starting_structure": "a calculated one from the Alexandria database"}, "ground_state": {"method": "r²SCAN+rVV10", "program": "dft", "energy_above_hull_meV_per_atom": 17, "magnetic_order": "none"}, "notes_on_the_results": {"notes": ["Every transition is moved up by 0.63 eV, which makes the least direct gap 1.61 eV, as in HSE06. That is also its band gap.", "The transition across r²SCAN+rVV10's least direct gap, at Γ, is allowed: its Kane energy 2|p|²/m is 5.10 eV, as a mean over polarisations (7.6 along a, 7.7 along b and 0.00 along c). That is summed over the 2 transitions within about 0.03 eV of the lowest. Another strong transition lies only 0.07 eV higher, and isn't counted.", "The polarisations' onsets lie close together: their spread, from where one reaches 1 per μm to where all do, is 0.06 eV.", "Up to 9 eV, the mean ε₂, smoothed, has 5 peaks, of which the lowest in energy and the most prominent are 4.4 at 4.1 eV, 5.9 at 4.9 eV, 8.5 at 7.6 eV and 7.3 at 8.7 eV.", "Light of 589 nm lies above the direct gap, so the index there is the real part of a complex one, which we haven't tested and which can change fast with the wavelength. The mean index doesn't rise from 656 nm to 486, where it is 2.68 and 2.60, so it has no Abbe number.", "Sunlight (AM1.5G) offers 25.1 mA/cm² above the band gap of 1.61 eV, of which a film 500 nm thick on a mirror, with no reflection at its front, absorbs 24.0. With only the radiative loss of a perfect absorber with that gap, a film's efficiency would be 28.9%."]}, "run_times": {"this_property": ["HSE06 single point (12 atoms, 64 k-points): 29 s on 16 vCPUs (AMD EPYC).", "r²SCAN+rVV10 single point with independent-particle optics, 2 runs (12 atoms, 120 k-points): 47 s (1 k-point for the optics, 19 empty bands) and 13 min (56 empty bands) on 4 vCPUs (AMD EPYC).", "Together these used 62 vCPU-minutes."]}}